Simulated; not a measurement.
{"formula": "InSbTe2", "space_group": "R3m", "property": "phonon spectrum", "method": {"name": "harmonic phonons by finite displacements in r²SCAN+rVV10", "program": "The DFT code for the forces and phonopy 4.13 for the interpolation, with our own scripts for the force constants and sums", "known_error": "In our tests on crystals that r²SCAN makes metals without moments, the entropy at 298 K was typically 2% from the measured one and at worst 13% too low (13 crystals), the highest optical frequency at Γ, without any longitudinal shift, typically 4% and at worst 14% (14), and the zone's boundary wasn't tested."}, "notes": ["The force constants are from frozen waves at 8 distinct wavevectors, on a superlattice that is at least 17 Å across. The softest waves were calculated again with more k-points.", "The electrons are smeared by 0.15 eV, which weakens any anomaly that comes from the Fermi surface.", "The sums over the modes are given whether or not the crystal survives to each temperature, and leave out anharmonicity, thermal expansion and the electrons' part.", "The k-points can move a metal's low modes far: in our tests a denser mesh raised one by half in one metal, and made a large imaginary one real in another.", "An instability that the Fermi surface causes between the calculated wavevectors could be missed, as could a weak one to a uniform strain.", "The Debye temperature is that of a Debye spectrum with the same mean frequency, and can lie far from the usual one, which rests on the sound waves.", "The dispersion's lines are in the reciprocal axes of the conventional cell, and run from Γ up to the wave that doubles the primitive cell. A point with * is interpolated, which is least sure for the lowest branches, and can make a real mode imaginary.", "Wavevectors q are in the reciprocal axes of the conventional cell.", "The values leave out spin–orbit coupling."], "caution": "Some of these results are doubtful; see the notes after them.", "values": {"has_imaginary_modes": false, "highest_frequency_cm-1": 159, "optical_frequencies_at_gamma_cm-1": [53, 57, 57, 68, 68, 96, 96, 103, 148], "frequencies_at_zone_boundary_cm-1": {"q = (0, 0, 3/2)": [22, 22, 46, 51, 51, 64, 64, 78, 97, 97, 110, 159], "q = (0, 1/2, 1)": [38, 39, 52, 57, 64, 65, 73, 86, 95, 102, 106, 133], "q = (1/2, 0, 1/2)": [40, 44, 49, 56, 65, 70, 76, 83, 95, 97, 104, 132]}, "dispersion_cm-1": {"(ζ, 0, 0)": {"ζ = 0": [0, 0, 0, 53, 57, 57, 68, 68, 96, 96, 103, 148], "ζ = 3/8*": [37, 41, 48, 58, 64, 65, 72, 85, 96, 97, 108, 136], "ζ = 3/4": [30, 36, 46, 51, 65, 67, 71, 92, 95, 97, 114, 138], "ζ = 9/8*": [25, 29, 38, 54, 61, 70, 71, 90, 94, 96, 104, 147], "ζ = 3/2": [38, 39, 52, 57, 64, 65, 73, 86, 95, 102, 106, 133]}, "(ζ, ζ, 0)": {"ζ = 0": [0, 0, 0, 53, 57, 57, 68, 68, 96, 96, 103, 148], "ζ = 1/6*": [30, 40, 43, 54, 64, 64, 79, 89, 93, 98, 118, 127], "ζ = 1/4": [39, 46, 47, 59, 66, 73, 85, 93, 95, 98, 104, 119], "ζ = 1/3*": [45, 47, 50, 60, 68, 73, 76, 91, 95, 102, 109, 114], "ζ = 1/2": [38, 39, 52, 57, 64, 65, 73, 86, 95, 102, 106, 133]}, "(0, 0, ζ)": {"ζ = 0": [0, 0, 0, 53, 57, 57, 68, 68, 96, 96, 103, 148], "ζ = 3/8*": [8, 8, 17, 56, 56, 59, 68, 68, 96, 96, 102, 150], "ζ = 3/4*": [15, 15, 31, 54, 54, 66, 66, 71, 97, 97, 102, 155], "ζ = 9/8*": [20, 20, 42, 52, 52, 65, 65, 76, 97, 97, 107, 158], "ζ = 3/2": [22, 22, 46, 51, 51, 64, 64, 78, 97, 97, 110, 159]}}, "density_of_states": {"bin_width_cm-1": 10, "percent_of_modes": [0, 1, 3, 7, 14, 8, 14, 11, 6, 18, 8, 3, 3, 4, 1, 0]}, "mean_frequency_cm-1": 76, "mean_frequency_by_element_cm-1": {"In": 58, "Sb": 84, "Te": 80}, "debye_temperature_of_the_mean_frequency_K": 145, "widest_gap_cm-1": 0, "zero_point_energy_meV_per_atom": 14.1, "vibrational_free_energy_meV_per_atom": {"50 K": 12, "100 K": 1, "200 K": -35, "298 K": -84, "600 K": -277, "1000 K": -595}, "vibrational_entropy_J_per_K_mol_atoms": {"50 K": 12.3, "100 K": 26.2, "200 K": 42.5, "298 K": 52.3, "600 K": 69.6, "1000 K": 82.4}, "isochoric_heat_capacity_J_per_K_mol_atoms": {"50 K": 17.0, "100 K": 22.4, "200 K": 24.3, "298 K": 24.6, "600 K": 24.9, "1000 K": 24.9}, "isochoric_specific_heat_at_298_K_J_per_g_K": 0.2, "mean_on_site_force_constant_N_per_m": {"In": 26, "Sb": 59, "Te": 53}, "rms_displacement_along_one_axis_at_298_K_Å": {"In": 0.166, "Sb": 0.132, "Te": 0.128}, "rms_displacement_along_one_axis_at_0_K_Å": {"In": 0.054, "Sb": 0.045, "Te": 0.044}, "rms_displacement_by_axis_at_298_K_Å": {"In": {"c": 0.168, "perpendicular to c": 0.165}, "Sb": {"c": 0.135, "perpendicular to c": 0.13}, "Te": {"c": 0.132, "perpendicular to c": 0.126}}}, "structure": {"cell": {"a": 4.329, "c": 24.197}, "sites": [["In", "3a", 0, 0, 0], ["Sb", "3a", 0, 0, 0.1735], ["Te", "3a", 0, 0, 0.5848], ["Te", "3a", 0, 0, 0.7681]], "relaxed_in": "r²SCAN+rVV10", "starting_structure": "a calculated one from the Alexandria database"}, "ground_state": {"method": "r²SCAN+rVV10", "program": "dft", "energy_above_hull_meV_per_atom": 135, "magnetic_order": "none"}, "notes_on_the_results": {"notes": ["The zone's boundary is listed only where a wave doubles the cell. The softest mode there has 52% of its kinetic energy on Te, 30% on Sb and 17% on In, and moves the atoms mostly perpendicular to c.", "The spectrum has no gap wider than 6 cm⁻¹.", "It's calculated as a metal, without LO–TO splitting, so if the real crystal has a gap, the top of each band of modes may be too low.", "The remaining notes are on the crystal's structure and ground state.", "Another structure of this formula, one built by analogy with a form of TlSbTe₂, in space group R-3m, lies 47 meV per atom below the crystal."]}, "run_times": {"this_property": ["r²SCAN+rVV10 single point (4 atoms, 1,600 k-points): 34 s on 4 vCPUs (AMD EPYC).", "r²SCAN+rVV10 single point, 61 runs: from 13 s (4 atoms, 3,136 k-points) to 5.0 min (8 atoms, 1,568 k-points) on 16 vCPUs, summing to 77 min.", "phonopy, phonon spectrum and thermal properties from given force constants (4 atoms): 2 s on 4 vCPUs (AMD EPYC).", "phonopy, phonon density of states from given force constants (4 atoms): 2 s on 4 vCPUs (AMD EPYC).", "phonopy, phonon dispersion from given force constants (4 atoms): 2 s on 4 vCPUs (AMD EPYC).", "Together these used 21 vCPU-hours."]}}